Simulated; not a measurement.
{"conductor": "Ir (fcc)", "grain_boundary": "asymmetric 19.1° tilt boundary about [111], (-1 5 -4)/(-1 2 -1)", "series": ["Asymmetric tilt boundaries about [111] in Ir (fcc)", "The asymmetric 19.1° tilt boundary about [111], (-1 5 -4)/(-1 2 -1) in cubic conductors"], "method_of_the_energies": "Plane-wave PAW DFT in our DFT code, at 0 K, without vibrations or spin–orbit coupling. The periodic cell has 504 atoms, and two boundaries about 25 Å apart, which an inversion makes alike. r²SCAN relaxed its atoms (to 0.015 eV/Å, on a coarser mesh, and without the program's test for saddles) and its third vector. The energies are single points on a mesh of 14 k-points in the whole zone, in a single layer along the normal, with a Gaussian smearing of 0.15 eV extrapolated to none, and with the search for lower electronic states on. Those in PBEsol and RPBE are on r²SCAN's structures, scaled evenly to each method's own bulk volume. The plane waves fade out smoothly around 570 eV in r²SCAN, 450 eV in PBEsol and 450 eV in RPBE. The boundary's energy is the excess over the perfect crystal, strained as each grain is, on the same k-points in the plane, so that much of their error cancels.", "method_of_the_resistance": "Landauer transmission at zero bias between two semi-infinite perfect crystals, from plane-wave PAW DFT in our DFT code, in r²SCAN, PBEsol and LAK (the meta-GGA of Lebeda, Aschebrock and Kümmel), all on one structure. The junction's potential comes from a slab of 557 atoms, with about 15 Å or more of each crystal, k-points that span 38 Å or more, a Gaussian smearing of 0.1 eV and no search for lower electronic states. Each crystal's potential comes from a bulk run of its own. The plane waves fade out smoothly around 570 eV in r²SCAN, 330 eV in PBEsol and 570 eV in LAK. The conductance per area, G, is averaged over the electrons' energies at 300 K, with the atoms at rest, and is summed over 44 inequivalent k-points in r²SCAN, on a fixed mesh of 14×6. With G₁ and G₂ the perfect crystals' ballistic conductances, the specific resistance is 1/G − (1/G₁ + 1/G₂)/2, a formula that takes the arriving electrons' directions to be randomised. 1 fΩ m² is 10⁻¹⁵ Ω m². The junction is one boundary of the periodic cell, cut midway to the next on each side, and not relaxed again. The program's second, refined self-consistent run was left out.", "structure_found_by": "Learned potentials only proposed the structures. 2 independent searches, and one more from their best, made 942 trials on the learned NEP89 and PET-MAD-XS, many with annealing, that varied the grains' slide and the boundary's number of atoms. The learned PET-MAD ranked the best. r²SCAN relaxed 5 candidates, and this is the lowest that ended soundly, as the relaxation's mesh ranked them. No larger repeat was tried, and the search kept the boundary to a layer about 10 Å thick.", "tests": "These tests began from our usual meshes, which have a single layer of k-points along the normal. We tested one randomly drawn high-angle boundary in each of nine conductors, in r²SCAN. Grains about 1.7 times as thick changed the energy by at most 3%. Outside MoSi2, they changed the resistance by 4% in Cu and by under 2% in the rest. In six, 18 Å of each crystal in place of 11, and a finer sum over k-points, each changed the resistance by under 1%. MoSi2's changed by 7% with a longer slab and by 2% with a finer sum. Searches twice as long, from other seeds, changed the energy by at most 1.9% for eight boundaries in elemental metals and eight in compounds, but two of their resistances by 5 and 9%. For one boundary each in CoAl, RhAl, IrAl, NiSi and NiSi2, 22 Å of each crystal in place of 15 changed the resistance by at most 0.4%, though a crystal's potential had strayed by up to 0.5 eV. On 15 ordered grain boundaries in 11 conductors, 25 Å of each crystal in the slab changed the resistance by at most 0.5%. As a second code, SIESTA with TBtrans repeated 21 of our smaller general boundaries and faults in PBEsol, on the same structures and by the same formula. Of those, 9 had guests, and all were drawn at random. Our DFT code's whole resistance differed from SIESTA's by a median 0.9%, and by at most 19%.", "lab_check": "This method missed its lab check. As a share of what measured polycrystals show for each boundary crossed, which is itself uncertain by up to twofold, the median resistance of three to five clean general boundaries was about 110% in Al, 30% in Cu and 30% in Ni. Against less certain measurements it was about 110% in Ag, 50% in Au and 90% in Mo. In Zn the search gave too few boundaries to compare. Earlier studies by this method missed too, as real boundaries in bulk metals resisted more than the calculated ones. These energies haven't been compared with measurements.", "geometry": {"chosen": "As one of a series of tilts about [111], with unlike planes on the two sides.", "lower grain": {"plane": "(-1 5 -4)", "along_x": "[-1 -1 -1]"}, "upper grain": {"plane": "(-1 2 -1)", "along_x": "[-1 -1 -1]"}, "disorientation_deg": 19.1, "that_smallest_equivalent_rotation's_axis_from_the_boundary's_normal_deg": 90, "within_Brandon's_limit_of": "Σ21, at 2.7° from it", "largest_strain_of_either_grain_in_the_plane_percent": 0.4, "r²SCAN_lattice_constants_A": [3.845, 3.845, 3.845]}, "energy_J_m2": {"r²SCAN": 1.98, "PBEsol": 2.14, "RPBE": 1.81}, "resistance": {"r²SCAN": {"specific_resistance_fOhm_m2": 0.605, "conductance_per_fOhm_m2": 0.9043, "perfect_crystal's_ballistic_conductance_per_fOhm_m2": {"lower grain": 2.0, "upper grain": 1.99}, "percent_of_channels_reflected": {"lower grain": 54.9, "upper grain": 54.6}, "percent_that_must_reflect_for_want_of_a_channel_at_the_same_wavevector_of_this_cell": {"lower grain": 3.0, "upper grain": 3.0}, "change_in_the_resistance_on_every_other_k_point_percent": -0.1}, "PBEsol": {"specific_resistance_fOhm_m2": 0.594, "conductance_per_fOhm_m2": 0.9164, "perfect_crystal's_ballistic_conductance_per_fOhm_m2": {"lower grain": 2.02, "upper grain": 2.0}, "percent_of_channels_reflected": {"lower grain": 54.6, "upper grain": 54.3}, "percent_that_must_reflect_for_want_of_a_channel_at_the_same_wavevector_of_this_cell": {"lower grain": 4.0, "upper grain": 3.0}, "change_in_the_resistance_on_every_other_k_point_percent": -0.3}, "LAK": {"specific_resistance_fOhm_m2": 0.633, "conductance_per_fOhm_m2": 0.8766, "perfect_crystal's_ballistic_conductance_per_fOhm_m2": {"lower grain": 1.97, "upper grain": 1.96}, "percent_of_channels_reflected": {"lower grain": 55.5, "upper grain": 55.4}, "percent_that_must_reflect_for_want_of_a_channel_at_the_same_wavevector_of_this_cell": {"lower grain": 3.0, "upper grain": 3.0}, "change_in_the_resistance_on_every_other_k_point_percent": 0.0}, "PBEsol+SOC": {"no_result": "It ran out of memory."}}, "its_range_across_methods_as_percent_of_their_mean": 6.4, "resistivity_that_one_such_boundary_across_a_line_every_10_nm_would_add_uOhm_cm": {"r²SCAN": 6.05, "PBEsol": 5.94, "LAK": 6.33}, "resistance_over_that_of_a_wall_that_scatters_every_electron_at_random": {"r²SCAN": 1.2, "PBEsol": 1.2, "LAK": 1.2}, "copper_by_the_same_methods": {"of": "the same boundary", "specific_resistance_fOhm_m2": {"r²SCAN": 0.15, "PBEsol": 0.149, "LAK": 0.153}, "this_one's_over_that": {"r²SCAN": 4.0, "PBEsol": 4.0, "LAK": 4.1}}, "another_form_of_this_boundary": {"about": "In r²SCAN, the next form, as the relaxation's mesh ranked them.", "energy_J_m2": 1.99, "specific_resistance_fOhm_m2": 0.588}, "the_boundary": {"about": "In r²SCAN, against the perfect crystal with as many atoms. An atom is disturbed if its dozen or so nearest neighbours lie, as a root mean square, over 0.27 Å from their places on either side.", "repeat's_area_A2": 144.3, "excess_volume_A3_per_A2": 0.37, "disturbed_atoms_per_nm2": 39.5, "thickness_of_their_layer_A": 7.2, "change_in_pairs_within_3.28_A_per_nm2": {"Ir–Ir": -22.9}, "shortest_distances_A": {"Ir–Ir": {"here": 2.43, "in_the_bulk": 2.72}}, "roomiest_hole's_distance_to_its_atoms_A": {"here": 2.2, "in_the_bulk": 1.92}}, "structure": {"repeat_in_the_plane_A": [[6.6597, 0.0, 0.0], [0.0, 21.6652, 0.0]], "lower_crystal": {"fills_the_heights_below_A": 0.0, "vectors_A": [[-6.6597, 0.0, 0.0], [0.0, -7.2217, 0.0], [-2.2197, 1.5475, 0.2963]], "atoms_A": [["Ir", 4.44, 20.891, -0.148]]}, "atoms_between_A": [["Ir", 2.221, 0.773, 0.14], ["Ir", 2.22, 15.221, 0.145], ["Ir", 2.219, 7.993, 0.145], ["Ir", 0.001, 16.769, 0.437], ["Ir", -0.001, 2.317, 0.44], ["Ir", 0.001, 9.541, 0.443], ["Ir", 4.44, 11.09, 0.739], ["Ir", 4.439, 3.863, 0.742], ["Ir", 4.441, 18.314, 0.751], ["Ir", 2.22, 12.639, 1.035], ["Ir", 2.222, 5.412, 1.043], ["Ir", 2.219, 19.859, 1.048], ["Ir", 0.002, 14.188, 1.329], ["Ir", 0.001, 6.957, 1.339], ["Ir", 0.0, 21.405, 1.34], ["Ir", 4.441, 15.733, 1.625], ["Ir", 4.44, 8.507, 1.626], ["Ir", 4.44, 1.285, 1.633], ["Ir", 2.22, 2.833, 1.919], ["Ir", 2.222, 17.281, 1.924], ["Ir", 2.222, 10.055, 1.924], ["Ir", 0.003, 11.606, 2.219], ["Ir", 0.002, 4.38, 2.228], ["Ir", 0.004, 18.827, 2.232], ["Ir", 4.443, 13.155, 2.515], ["Ir", 4.443, 5.927, 2.525], ["Ir", 4.442, 20.372, 2.534], ["Ir", 2.223, 14.699, 2.807], ["Ir", 2.22, 0.255, 2.81], ["Ir", 2.22, 7.471, 2.812], ["Ir", 0.001, 16.249, 3.095], ["Ir", 0.002, 9.021, 3.1], ["Ir", 0.0, 1.8, 3.107], ["Ir", 4.443, 10.574, 3.402], ["Ir", 4.445, 3.346, 3.406], ["Ir", 4.444, 17.793, 3.416], ["Ir", 2.223, 12.12, 3.705], ["Ir", 2.228, 4.895, 3.706], ["Ir", 2.225, 19.336, 3.725], ["Ir", 0.003, 13.665, 3.989], ["Ir", 0.004, 6.436, 4.017], ["Ir", 0.002, 20.882, 4.021], ["Ir", 4.441, 7.988, 4.283], ["Ir", 4.442, 15.214, 4.301], ["Ir", 4.436, 0.763, 4.311], ["Ir", 2.223, 9.537, 4.577], ["Ir", 2.221, 2.318, 4.578], ["Ir", 2.221, 16.762, 4.583], ["Ir", 0.007, 11.085, 4.878], ["Ir", -0.003, 18.302, 4.899], ["Ir", 0.006, 3.86, 4.902], ["Ir", 4.444, 12.637, 5.18], ["Ir", 4.444, 5.41, 5.203], ["Ir", 4.441, 19.846, 5.218], ["Ir", 2.218, 14.181, 5.466], ["Ir", 2.219, 21.397, 5.482], ["Ir", 2.23, 6.956, 5.488], ["Ir", 0.007, 15.728, 5.746], ["Ir", 0.004, 1.289, 5.761], ["Ir", 0.006, 8.505, 5.765], ["Ir", 4.447, 10.055, 6.048], ["Ir", 4.446, 2.84, 6.068], ["Ir", 4.445, 17.274, 6.084], ["Ir", 2.228, 11.601, 6.375], ["Ir", 2.224, 4.38, 6.379], ["Ir", 2.223, 18.818, 6.397], ["Ir", -0.003, 13.147, 6.662], ["Ir", 0.01, 5.932, 6.681], ["Ir", 0.0, 20.362, 6.686], ["Ir", 4.439, 14.705, 6.953], ["Ir", 4.453, 7.493, 6.955], ["Ir", 4.44, 0.243, 6.962], ["Ir", 2.233, 1.808, 7.214], ["Ir", 2.226, 16.253, 7.231], ["Ir", 2.224, 9.035, 7.237], ["Ir", -0.001, 10.573, 7.535], ["Ir", 0.018, 3.347, 7.576], ["Ir", 0.002, 17.779, 7.581], ["Ir", 4.439, 12.114, 7.852], ["Ir", 4.454, 4.897, 7.871], ["Ir", 4.44, 19.312, 7.921], ["Ir", 2.216, 13.647, 8.12], ["Ir", 2.216, 20.872, 8.134], ["Ir", 2.234, 6.453, 8.149], ["Ir", -0.003, 15.231, 8.385], ["Ir", -0.007, 0.776, 8.415], ["Ir", 0.016, 8.009, 8.42], ["Ir", 4.45, 9.563, 8.705], ["Ir", 4.445, 2.313, 8.722], ["Ir", 4.435, 16.787, 8.794], ["Ir", 2.232, 11.094, 9.051], ["Ir", 2.224, 3.873, 9.069], ["Ir", 2.22, 18.284, 9.122], ["Ir", -0.005, 12.609, 9.313], ["Ir", 6.631, 19.798, 9.355], ["Ir", 0.018, 5.399, 9.371], ["Ir", 4.443, 14.165, 9.592], ["Ir", 4.462, 6.965, 9.595], ["Ir", 4.453, 21.372, 9.646], ["Ir", 2.247, 15.679, 9.826], ["Ir", 2.226, 1.294, 9.844], ["Ir", 2.237, 8.552, 9.884], ["Ir", 0.006, 10.08, 10.223], ["Ir", 0.008, 2.834, 10.245], ["Ir", 0.023, 17.251, 10.326], ["Ir", 4.475, 4.384, 10.571], ["Ir", 4.456, 11.648, 10.581], ["Ir", 2.258, 20.431, 10.732], ["Ir", 2.258, 5.912, 10.772], ["Ir", 4.439, 18.806, 10.772], ["Ir", 2.225, 13.12, 10.801], ["Ir", 0.051, 14.605, 10.915], ["Ir", 0.064, 0.149, 10.954], ["Ir", 0.008, 7.552, 11.037], ["Ir", 4.409, 1.82, 11.328], ["Ir", 4.422, 9.072, 11.366], ["Ir", 4.417, 16.1, 11.369], ["Ir", 2.19, 10.596, 11.805], ["Ir", 2.238, 3.409, 11.829], ["Ir", 0.015, 12.146, 12.057], ["Ir", 1.673, 18.491, 12.163], ["Ir", 4.543, 6.549, 12.187], ["Ir", 1.824, 15.88, 12.333], ["Ir", 2.2, 0.747, 12.362], ["Ir", 2.244, 7.932, 12.453], ["Ir", 0.465, 5.63, 12.615], ["Ir", 5.969, 3.471, 12.82], ["Ir", 6.578, 9.587, 12.846], ["Ir", 6.038, 19.91, 12.872], ["Ir", 3.402, 13.476, 12.968], ["Ir", 6.162, 17.224, 13.009], ["Ir", 6.086, 0.916, 13.201], ["Ir", 5.86, 14.417, 13.211], ["Ir", 4.414, 11.123, 13.302], ["Ir", 3.903, 18.594, 13.653], ["Ir", 3.821, 4.89, 13.814], ["Ir", 3.83, 2.296, 13.848], ["Ir", 3.93, 21.221, 13.857], ["Ir", 4.309, 8.519, 13.894], ["Ir", 3.881, 15.897, 13.914], ["Ir", 1.755, 11.803, 14.313], ["Ir", 1.675, 19.943, 14.48], ["Ir", 1.614, 3.676, 14.506], ["Ir", 1.683, 17.267, 14.568], ["Ir", 1.67, 14.5, 14.592], ["Ir", 1.707, 6.419, 14.634], ["Ir", 1.754, 9.113, 14.69], ["Ir", 1.599, 0.971, 14.764], ["Ir", 6.109, 5.062, 15.238], ["Ir", 6.168, 10.484, 15.315], ["Ir", 6.107, 18.577, 15.337], ["Ir", 6.186, 13.112, 15.379], ["Ir", 6.138, 15.87, 15.389], ["Ir", 6.124, 21.238, 15.398], ["Ir", 6.098, 2.348, 15.405], ["Ir", 6.204, 7.755, 15.428], ["Ir", 3.942, 6.444, 16.02], ["Ir", 3.958, 11.799, 16.065], ["Ir", 3.887, 19.919, 16.139], ["Ir", 3.892, 17.241, 16.152], ["Ir", 3.931, 14.488, 16.156], ["Ir", 3.91, 3.702, 16.171], ["Ir", 3.884, 0.966, 16.191], ["Ir", 3.912, 9.131, 16.291], ["Ir", 1.733, 13.139, 16.887], ["Ir", 1.695, 15.864, 16.925], ["Ir", 1.679, 18.587, 16.932], ["Ir", 1.689, 5.041, 16.936], ["Ir", 1.722, 10.492, 16.939], ["Ir", 1.729, 7.746, 16.948], ["Ir", 1.68, 21.26, 16.969], ["Ir", 1.676, 2.369, 16.97], ["Ir", 6.134, 6.387, 17.692], ["Ir", 6.14, 14.499, 17.707], ["Ir", 6.122, 17.229, 17.717], ["Ir", 6.154, 11.804, 17.72], ["Ir", 6.121, 0.965, 17.733], ["Ir", 6.121, 19.914, 17.735], ["Ir", 6.119, 3.695, 17.736], ["Ir", 6.164, 9.118, 17.741], ["Ir", 3.911, 13.154, 18.484], ["Ir", 3.915, 15.873, 18.493], ["Ir", 3.917, 5.046, 18.506], ["Ir", 3.907, 18.581, 18.508], ["Ir", 3.904, 21.275, 18.513], ["Ir", 3.905, 2.328, 18.514], ["Ir", 3.939, 7.742, 18.522], ["Ir", 3.932, 10.487, 18.533], ["Ir", 1.689, 17.226, 19.268], ["Ir", 1.697, 14.509, 19.279], ["Ir", 1.704, 6.391, 19.286], ["Ir", 1.686, 0.981, 19.298], ["Ir", 1.714, 9.112, 19.3], ["Ir", 1.681, 19.93, 19.305], ["Ir", 1.703, 11.813, 19.306], ["Ir", 1.689, 3.694, 19.309], ["Ir", 6.134, 15.86, 20.057], ["Ir", 6.147, 7.747, 20.071], ["Ir", 6.127, 2.337, 20.072], ["Ir", 6.138, 5.052, 20.078], ["Ir", 6.142, 13.157, 20.078], ["Ir", 6.123, 21.284, 20.084], ["Ir", 6.126, 18.571, 20.089], ["Ir", 6.146, 10.45, 20.092], ["Ir", 3.916, 14.512, 20.849], ["Ir", 3.909, 17.214, 20.852], ["Ir", 3.913, 3.699, 20.858], ["Ir", 3.914, 6.402, 20.862], ["Ir", 3.92, 9.111, 20.865], ["Ir", 3.905, 0.975, 20.866], ["Ir", 3.905, 19.93, 20.874], ["Ir", 3.924, 11.818, 20.887], ["Ir", 1.688, 15.868, 21.633], ["Ir", 1.696, 7.751, 21.646], ["Ir", 1.686, 21.286, 21.65], ["Ir", 1.687, 2.333, 21.653], ["Ir", 1.701, 13.17, 21.655], ["Ir", 1.69, 18.572, 21.659], ["Ir", 1.7, 10.462, 21.661], ["Ir", 1.692, 5.044, 21.661], ["Ir", 6.132, 14.517, 22.429], ["Ir", 6.128, 0.981, 22.43], ["Ir", 6.128, 17.221, 22.432], ["Ir", 6.132, 6.396, 22.436], ["Ir", 6.137, 9.103, 22.439], ["Ir", 6.131, 3.689, 22.44], ["Ir", 6.129, 19.932, 22.44], ["Ir", 6.138, 11.815, 22.443], ["Ir", 3.909, 2.339, 23.213], ["Ir", 3.909, 15.87, 23.214], ["Ir", 3.909, 21.29, 23.219], ["Ir", 3.908, 18.575, 23.221], ["Ir", 3.914, 7.75, 23.224], ["Ir", 3.916, 10.457, 23.227], ["Ir", 3.912, 13.169, 23.227], ["Ir", 3.913, 5.042, 23.23], ["Ir", 1.687, 17.22, 24.003], ["Ir", 1.689, 0.978, 24.005], ["Ir", 1.687, 19.934, 24.009], ["Ir", 1.691, 3.688, 24.009], ["Ir", 1.693, 11.812, 24.011], ["Ir", 1.69, 14.519, 24.011], ["Ir", 1.694, 6.397, 24.012], ["Ir", 1.695, 9.105, 24.013], ["Ir", 6.128, 15.872, 24.79], ["Ir", 6.126, 2.332, 24.792], ["Ir", 6.134, 7.752, 24.793], ["Ir", 6.125, 18.577, 24.793], ["Ir", 6.132, 5.043, 24.794], ["Ir", 6.126, 21.288, 24.794], ["Ir", 6.134, 10.458, 24.795], ["Ir", 6.132, 13.169, 24.799]], "upper_crystal": {"fills_the_heights_above_A": 25.187, "vectors_A": [[0.0, 2.7082, 0.0], [-6.6597, 0.0, 0.0], [-2.2207, -1.3541, 0.7858]], "atoms_A": [["Ir", -0.53, 13.165, 24.794]]}}, "run_times": ["r²SCAN relaxation of the bulk, in our DFT code (1 atoms): 6 s on 16 vCPUs (AMD EPYC).", "r²SCAN relaxation of the two strained crystals, in our DFT code (1 atoms): 22 s on one H100.", "search for the boundary's low forms, on the learned potentials NEP89, PET-MAD-XS and PET-MAD, 3 runs: 5,299 to 5,838 s each on 32 vCPUs (AMD EPYC).", "r²SCAN relaxation of a form of the boundary, in our DFT code, 5 runs (488 to 506 atoms): 51 to 69 s each on one H100.", "r²SCAN single points of the grains' perfect crystals, in our DFT code (1 atoms): 9 s on one H100.", "r²SCAN single point of the bicrystal, in our DFT code, 2 runs (504 to 506 atoms): 282 to 291 s each on one H100.", "r²SCAN single points of the grains' perfect crystals, in our DFT code (1 atoms): 63 s on 16 vCPUs (Intel Xeon 6975P-C).", "PBEsol relaxation of the bulk, in our DFT code (1 atoms): 6 s on 16 vCPUs (AMD EPYC).", "PBEsol single point of the bicrystal, in our DFT code (504 atoms): 99 s on one H100.", "PBEsol single points of the grains' perfect crystals, in our DFT code (1 atoms): 47 s on 16 vCPUs (Intel Xeon 6975P-C).", "RPBE relaxation of the bulk, in our DFT code (1 atoms): 9 s on 16 vCPUs (AMD EPYC).", "RPBE single point of the bicrystal, in our DFT code (504 atoms): 110 s on one H100.", "RPBE single points of the grains' perfect crystals, in our DFT code (1 atoms): 43 s on 16 vCPUs (Intel Xeon).", "transmission in our DFT code, with no result as it ran out of memory, 9 runs: 51 to 242 s each on one H100.", "r²SCAN transmission in our DFT code, in which at least one calculation stopped for want of memory, 2 runs: 497 to 559 s each on 32 vCPUs (AMD EPYC, Intel Xeon).", "r²SCAN transmission in our DFT code, 3 runs (475 to 558 atoms): 2,005 to 2,727 s each on one H100.", "PBEsol transmission in our DFT code, 2 runs (475 to 557 atoms): 504 to 592 s each on one H100.", "LAK transmission in our DFT code, in which at least one calculation stopped for want of memory: 537 s on 32 vCPUs (AMD EPYC).", "LAK transmission in our DFT code, 2 runs (475 to 557 atoms): 2,620 to 3,459 s each on one H100.", "PBEsol+SOC transmission in our DFT code, in which at least one calculation stopped for want of memory, 6 runs: 3 to 21 s each on 32 vCPUs (AMD EPYC, Intel Xeon)."]}